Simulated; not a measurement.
{"formula": "BaCaSn3", "space_group": "P4_2/mmc", "property": "Mössbauer parameters", "of": {"nucleus": "119Sn"}, "method": {"name": "r²SCAN", "program": "dft", "known_error": "In our tests its isomer shifts missed 27 measured ones by 0.12 mm/s on average, and its splittings were typically a quarter off, and too large for tin(II)."}, "notes": ["The parameters are for atoms at rest. Velocities are for the γ ray of 23.87 keV. The splitting has the sign of eQVzz, for the excited level's tabulated quadrupole moment Q of −132 mb (Stone, IAEA, INDC(NDS)-0833, 2021). A site's number counts its element's sites in the structure's order.", "The isomer shift is against CaSnO₃ or SnO₂, from the density at the nucleus by a straight line that is fitted to the measured shifts of 27 sites. How well it ranks similar crystals hasn't been tested.", "Spin–orbit coupling is left out, which can move the gradients at and beside Sn. In our tests it moved some heavy elements' by next to nothing, and Bi's in Bi₂Se₃ by over half."], "caution": "The crystal's structure or ground state is in some doubt; see the notes after the results.", "structure": {"cell": {"a": 4.92, "c": 13.649}, "sites": [["Ba", "2e", 0, 0, 0.25], ["Ca", "2c", 0, 0.5, 0], ["Sn", "2d", 0, 0.5, 0.5], ["Sn", "4h", 0.5, 0.5, 0.1466]], "relaxed_in": "r²SCAN", "starting_structure": "a calculated one from the Alexandria database"}, "values": {"sites": {"Sn1": {"isomer_shift_mm_per_s": 2.3, "quadrupole_splitting_mm_per_s": 1.82, "Vzz_1e21_V_per_m2": -21.8, "asymmetry": 0.2, "Vzz_axis": "at right angles to c"}, "Sn2": {"isomer_shift_mm_per_s": 2.21, "quadrupole_splitting_mm_per_s": 1.92, "Vzz_1e21_V_per_m2": -22.6, "asymmetry": 0.38, "Vzz_axis": "at right angles to c"}}, "mean_isomer_shift_mm_per_s": 2.24}, "ground_state": {"method": "r²SCAN", "program": "dft", "energy_above_hull_meV_per_atom": 70, "magnetic_order": "none"}, "notes_on_the_results": {"notes": ["By Löwdin's projections, Sn1's valence shell holds 1.51 s and 2.77 p electrons, of which the p orbital along the axis of Vzz holds 1.19 electrons, and the two across it 0.79 each on average; Sn2's valence shell holds 1.44 s and 2.89 p electrons, of which the p orbital along the axis of Vzz holds 1.21 electrons, and the two across it 0.84 each on average. These counts move charge from anions to cations, so they compare only between sites with like neighbours, and to about 0.03 electron. In our tests such counts followed large changes of a gradient, but not always those of about 10%. In a few test crystals an s electron was worth about +3.6 mm/s of shift, and a p electron −0.4.", "The remaining notes are on the crystal's structure and ground state.", "Another structure of this formula, a measured one (COD 4308071) in space group Cmce, lies 58 meV per atom below the crystal."]}, "run_times": {"this_property": ["r²SCAN single point with electric field gradients, 2 runs (10 atoms): 10 s (588 k-points) and 17 s (1,152 k-points) on 16 vCPUs (AMD EPYC).", "r²SCAN single point (10 atoms, 294 k-points): 38 s on 4 vCPUs (Intel Xeon).", "Together these used 9.7 vCPU-minutes."]}}